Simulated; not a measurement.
{"formula": "PdSeO3", "space_group": "P2_1/m", "property": "phonon spectrum", "method": {"name": "harmonic phonons by finite displacements in r²SCAN+rVV10", "program": "The DFT code for the forces and phonopy 4.13 for the interpolation, with our own scripts for the force constants and sums", "known_error": "In our tests of r²SCAN on insulators without moments, the highest optical frequency at Γ, without any longitudinal shift, was typically 1.3% from the measured one (91 crystals) and the entropy at 298 K 1.2% (62), with nine in ten within about 6 and 4%, but one soft polar mode was 30% too low."}, "notes": ["The force constants are from frozen waves at 12 distinct wavevectors, on a superlattice that is at least 12 Å across.", "The LO–TO splitting is from Born charges and ε∞ found by perturbation theory with r²SCAN.", "The optical frequencies at Γ are without the shift of the longitudinal modes.", "The sums over the modes are given whether or not the crystal survives to each temperature, and leave out anharmonicity and thermal expansion.", "An instability between the calculated wavevectors could be missed, as could a weak one to a uniform strain.", "The Debye temperature is that of a Debye spectrum with the same mean frequency, and can lie far from the usual one, which rests on the sound waves.", "Wavevectors q are in the reciprocal axes of the conventional cell.", "The remaining notes are on the crystal's structure and ground state.", "In our tests on compounds of Rh, Ir, Pd, Pt or Au with oxygen or a halogen, the gap in r²SCAN+rVV10 was typically 30 to 50% narrower than HSE06's, which may itself be too wide."], "caution": "Some of these results are doubtful; see the notes after them.", "values": {"has_imaginary_modes": false, "highest_frequency_cm-1": 807, "optical_frequencies_at_gamma_cm-1": [102, 136, 140, 149, 166, 170, 207, 224, 228, 250, 280, 286, 345, 417, 429, 439, 470, 518, 549, 568, 578, 579, 586, 707, 757, 779, 780], "highest_longitudinal_frequency_at_gamma_cm-1": 807, "frequencies_at_zone_boundary_cm-1": {"q = (0, 0, 1/2)": [23, 51, 60, 119, 120, 129, 149, 169, 173, 199, 226, 232, 256, 282, 285, 347, 409, 417, 448, 486, 512, 567, 578, 579, 586, 589, 719, 744, 777, 789], "q = (0, 1/2, 1/2)": [32, 32, 74, 74, 122, 122, 170, 170, 201, 201, 209, 209, 267, 267, 323, 323, 428, 428, 434, 434, 544, 544, 560, 560, 604, 604, 736, 736, 784, 784], "q = (0, 1/2, 0)": [54, 54, 61, 61, 115, 115, 161, 161, 196, 196, 213, 213, 271, 271, 323, 323, 425, 425, 453, 453, 529, 529, 561, 561, 604, 604, 758, 758, 780, 780], "q = (1/2, 0, 1/2)": [60, 78, 98, 120, 122, 134, 138, 162, 191, 197, 207, 210, 246, 284, 316, 359, 369, 439, 460, 487, 527, 527, 554, 572, 596, 628, 702, 747, 787, 787], "q = (1/2, 1/2, 1/2)": [77, 77, 98, 98, 123, 123, 157, 157, 183, 183, 229, 229, 244, 244, 335, 335, 423, 423, 463, 463, 527, 527, 560, 560, 604, 604, 736, 736, 785, 785], "q = (1/2, 0, 0)": [78, 81, 111, 112, 118, 126, 143, 166, 199, 202, 204, 205, 244, 285, 319, 353, 365, 422, 473, 486, 501, 553, 556, 575, 597, 617, 709, 740, 781, 801], "q = (1/2, 1/2, 0)": [90, 90, 101, 101, 122, 122, 156, 156, 182, 182, 228, 228, 248, 248, 333, 333, 415, 415, 460, 460, 534, 534, 561, 561, 606, 606, 726, 726, 792, 792]}, "dispersion_cm-1": {"(ζ, 0, 0)": {"ζ = 0": [0, 0, 0, 102, 136, 140, 149, 168, 170, 207, 225, 228, 249, 280, 294, 355, 417, 429, 440, 470, 518, 549, 568, 579, 585, 627, 707, 757, 780, 805], "ζ = 1/4": [43, 45, 68, 111, 128, 142, 146, 158, 193, 195, 221, 225, 255, 267, 309, 351, 393, 427, 454, 470, 524, 550, 560, 576, 593, 622, 708, 749, 780, 803], "ζ = 1/2": [78, 81, 111, 112, 118, 126, 143, 166, 199, 202, 204, 205, 244, 285, 319, 353, 365, 422, 473, 486, 501, 553, 556, 575, 597, 617, 709, 740, 781, 801]}, "(0, ζ, 0)": {"ζ = 0": [0, 0, 0, 104, 136, 140, 149, 166, 170, 207, 224, 229, 250, 280, 286, 345, 417, 429, 439, 470, 518, 549, 568, 578, 579, 605, 757, 757, 779, 780], "ζ = 1/4*": [24, 35, 44, 89, 114, 138, 159, 161, 185, 200, 217, 223, 257, 282, 297, 339, 419, 429, 442, 465, 522, 539, 566, 569, 589, 608, 757, 758, 779, 780], "ζ = 1/2": [54, 54, 61, 61, 115, 115, 161, 161, 196, 196, 213, 213, 271, 271, 323, 323, 425, 425, 453, 453, 529, 529, 561, 561, 604, 604, 758, 758, 780, 780]}, "(0, 0, ζ)": {"ζ = 0": [0, 0, 0, 102, 136, 140, 149, 170, 171, 207, 225, 228, 249, 280, 291, 350, 417, 429, 445, 470, 518, 568, 574, 579, 585, 589, 707, 757, 780, 787], "ζ = 1/4*": [16, 34, 42, 109, 133, 133, 149, 168, 174, 202, 226, 231, 253, 282, 287, 348, 417, 418, 446, 479, 515, 568, 577, 579, 586, 589, 712, 752, 778, 788], "ζ = 1/2": [23, 51, 60, 119, 120, 129, 149, 169, 173, 199, 226, 232, 256, 282, 285, 347, 409, 417, 448, 486, 512, 567, 578, 579, 586, 589, 719, 744, 777, 789]}}, "density_of_states": {"bin_width_cm-1": 50, "percent_of_modes": [3, 8, 10, 12, 9, 6, 5, 2, 7, 5, 6, 10, 4, 0, 6, 7, 0]}, "mean_frequency_cm-1": 369, "mean_frequency_by_element_cm-1": {"Pd": 192, "Se": 248, "O": 468}, "debye_temperature_of_the_mean_frequency_K": 707, "widest_gap_cm-1": 60, "branch_groups": [{"branches": 20, "range_cm-1": [0, 487], "kinetic_energy_percent": {"O": 46, "Pd": 29, "Se": 26}}, {"branches": 6, "range_cm-1": [501, 642], "kinetic_energy_percent": {"O": 91}}, {"branches": 2, "range_cm-1": [702, 758], "kinetic_energy_percent": {"O": 83, "Se": 17}}, {"branches": 2, "range_cm-1": [776, 807], "kinetic_energy_percent": {"O": 89, "Se": 11}}], "zero_point_energy_meV_per_atom": 68.5, "vibrational_free_energy_meV_per_atom": {"50 K": 68, "100 K": 66, "200 K": 55, "298 K": 38, "600 K": -53, "1000 K": -227}, "vibrational_entropy_J_per_K_mol_atoms": {"50 K": 2.1, "100 K": 6.2, "200 K": 14.1, "298 K": 20.8, "600 K": 35.6, "1000 K": 47.7}, "isochoric_heat_capacity_J_per_K_mol_atoms": {"50 K": 3.7, "100 K": 8.3, "200 K": 14.8, "298 K": 18.7, "600 K": 22.9, "1000 K": 24.2}, "isochoric_specific_heat_at_298_K_J_per_g_K": 0.4, "mean_on_site_force_constant_N_per_m": {"Pd": 342, "Se": 473, "O": 247}, "rms_displacement_along_one_axis_at_298_K_Å": null, "rms_displacement_along_one_axis_at_0_K_Å": null, "rms_displacement_by_axis_at_298_K_Å": null}, "structure": {"cell": {"a": 3.87, "b": 6.385, "c": 6.112, "beta": 96.4}, "sites": [["Pd", "2a", 0, 0, 0], ["Se", "2e", 0.4376, 0.25, 0.6696], ["O", "2e", 0.2926, 0.25, 0.9411], ["O", "4f", 0.2966, 0.5395, 0.2901]], "relaxed_in": "r²SCAN+rVV10", "starting_structure": "a measured one from the Crystallography Open Database"}, "ground_state": {"method": "r²SCAN+rVV10", "program": "dft", "energy_above_hull_meV_per_atom": 5, "magnetic_order": "none"}, "notes_on_the_results": {"notes": ["No mode is imaginary at the wavevectors that were calculated. Between them the interpolation dips to 6i cm⁻¹ in a few modes, which is probably its own error.", "The zone's boundary is listed only where a wave doubles the cell. The softest mode there has 47% of its kinetic energy on Pd, 32% on Se and 20% on O, and moves the atoms mostly along a.", "The displacements are unsettled and may be far off, and the sums at 50 to 200 K are less sure than the rest, since they rest on the longest waves, which the interpolation makes too soft.", "The dispersion's lines are in the reciprocal axes of the conventional cell, and run from Γ up to the wave that doubles the primitive cell. A point with * is interpolated, which is least sure for the lowest branches, and can make a real mode imaginary. At ζ = 0 the longitudinal modes have their shift for that direction. Here the interpolation may well make the lowest modes too soft."]}, "run_times": {"this_property": ["r²SCAN+rVV10 single point (10 atoms, 192 k-points): 20 s on 4 vCPUs (AMD EPYC).", "r²SCAN+rVV10 single point, 116 runs: from 8 s (10 atoms, 192 k-points) to 55 s (40 atoms, 48 k-points) on 16 vCPUs, summing to 43 min.", "r²SCAN DFPT permittivity and Born charges with their ground state (10 atoms, 108 k-points, further k-points of its own for the field's response): 18 s on 16 vCPUs (AMD EPYC).", "phonopy, phonon spectrum and thermal properties from given force constants (10 atoms): 3 s on 4 vCPUs (AMD EPYC).", "phonopy, phonon density of states from given force constants (10 atoms): 2 s on 4 vCPUs (AMD EPYC).", "phonopy, phonon dispersion from given force constants (10 atoms): 2 s on 4 vCPUs (AMD EPYC).", "Together these used 12 vCPU-hours."]}}